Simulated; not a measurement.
{"formula": "Ca(SCN)2", "space_group": "C2/c", "property": "dielectric response", "method": {"name": "r²SCAN perturbation theory, at 0 K", "program": "dft", "known_error": "In our tests against measurements, in r²SCAN, electronic permittivities of main-group and closed-shell compounds were typically 4% too high (65 crystals), and static ones under 20 were 4% off (85, mostly measured at room temperature)."}, "notes": ["The indices and the reflectance, at normal incidence, hold well below the gap and above the vibrations, and the polarisability is by Clausius and Mossotti's relation. A single permittivity is a mean over directions, and the single index and the reflectance follow from the mean electronic permittivity. The principal indices are listed lowest first, and the birefringence is their spread.", "Tensors have x along a and y in the plane of a and b, and a Born tensor is that of the atom at its site's listed position, with a row for each direction of the field.", "The listed frequencies are harmonic, at Γ and transverse, with each degenerate set given once. Stability away from Γ wasn't calculated.", "The remaining notes are on the crystal's structure and ground state.", "The gap in r²SCAN is typically 20 to 30% too narrow, by our tests."], "values": {"static_permittivity": 7.5, "electronic_permittivity": 3.51, "ionic_permittivity": 3.99, "refractive_index": 1.87, "principal_refractive_indices": [1.678, 1.908, 2.016], "birefringence": 0.337, "reflectance_below_the_gap": 0.092, "electronic_polarisability_Å3_per_formula_unit": 13.2, "static_permittivity_tensor": [[8.49, 0, -0.51], [0, 8.19, 0], [-0.51, 0, 5.81]], "electronic_permittivity_tensor": [[3.39, 0, -0.38], [0, 4.06, 0], [-0.38, 0, 3.07]], "born_charges_e": [{"site": "Ca", "mean": 2.8, "tensor": [[2.73, 0, -0.2], [0, 3.2, 0], [-0.2, 0, 2.47]]}, {"site": "C", "mean": 0.98, "tensor": [[0.74, 1.14, -0.55], [1.15, 1.78, -0.86], [-0.57, -0.87, 0.43]]}, {"site": "N", "mean": -1.56, "tensor": [[-1.21, -0.87, 0.36], [-0.82, -2.2, 0.3], [0.4, 0.53, -1.26]]}, {"site": "S", "mean": -0.83, "tensor": [[-0.9, 0.22, 0.29], [0.24, -1.17, -0.38], [0.27, -0.37, -0.41]]}], "infrared_active_frequencies_cm-1": [80, 105, 132, 139, 161, 196, 205, 213, 224, 256, 493, 501, 504, 509, 819, 819, 2082, 2088], "permittivity_that_each_adds": [0.17, 0.0, 0.04, 1.32, 0.46, 1.17, 0.06, 0.01, 0.52, 0.09, 0.02, 0.01, 0.03, 0.0, 0.0, 0.0, 0.03, 0.05], "other_optical_frequencies_cm-1": [81, 84, 100, 125, 127, 156, 157, 173, 178, 180, 201, 226, 235, 493, 509, 515, 516, 824, 827, 2074, 2079], "highest_polar_longitudinal_frequency_cm-1": 2126}, "structure": {"cell": {"a": 9.754, "b": 6.404, "c": 7.761, "beta": 90.29}, "sites": [["Ca", "4e", 0, 0.0883, 0.25], ["C", "8f", 0.1162, 0.3599, 0.8979], ["N", "8f", 0.0566, 0.2128, 0.95], ["S", "8f", 0.2006, 0.4426, 0.3233]], "relaxed_in": "r²SCAN", "starting_structure": "a measured one from the Crystallography Open Database"}, "ground_state": {"method": "r²SCAN", "program": "dft", "energy_above_hull_meV_per_atom": 193, "magnetic_order": "none"}, "notes_on_the_results": {"notes": ["Of the 3.99 that the ions add to the mean permittivity, 1.32 comes from the vibration at 139 cm⁻¹ (kinetic energy 57% Ca, 17% S, 13% C and 13% N), 1.17 from that at 196 cm⁻¹ (70% Ca and 19% S) and 0.52 from that at 224 cm⁻¹ (47% N, 34% Ca and 17% C). The lowest vibration that adds 0.1 or more is at 80 cm⁻¹ (63% S, 24% Ca and 11% N), and adds 0.17. The polar vibrations' mean frequency, weighted by what each adds and taken over inverse squares, is 159 cm⁻¹.", "The lowest optical vibration's kinetic energy is 63% S, 24% Ca and 11% N, and the highest one's 62% C and 38% N.", "The structure's symmetry forbids piezoelectricity."]}, "run_times": {"this_property": ["r²SCAN DFPT Γ-point phonons, permittivity and Born charges with their ground state (14 atoms, 48 k-points, further k-points of its own for the field's response): 26 s on 16 vCPUs (AMD EPYC)."]}}